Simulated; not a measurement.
{"title": "First ligand exchange, on hydroxylated rutile SnO₂(110), with 4.7 terminal OH and 4.7 bridging OH per nm²: SiH₃(NiPr₂) binds at O–H and loses NiPr₂ as HNiPr₂", "sort": "first ligand exchange", "process": "Steps of this sort occur in a precursor's half-cycle of atomic layer deposition. These molecules and this surface are one of many combinations that were calculated for comparison, and need not be a working process.", "equation": "O–H* + SiH₃(NiPr₂) → O–SiH₃* + HNiPr₂", "notation": "A star marks what is bound to the surface. NiPr₂ is diisopropylamido.", "surface": "hydroxylated rutile SnO₂(110), with 4.7 terminal OH and 4.7 bridging OH per nm²", "molecules": ["SiH₃(NiPr₂), (diisopropylamino)silane (DIPAS)", "HNiPr₂, diisopropylamine"], "series": [{"series": "on several surfaces: SiH₃(NiPr₂) binds at X–H and loses NiPr₂ as HNiPr₂", "what_changes": "the surface", "here": "hydroxylated rutile SnO₂(110), with 4.7 terminal OH and 4.7 bridging OH per nm²"}], "method": {"slab": "The slab was cut from the bulk crystal, with 4 trilayers, of which the lowest 2 are held. Water was split on it, at places that were sought with the learned potential PET-MAD and ranked in r²SCAN+rVV10. Its back has the same ending, which is held too. The cell has r²SCAN+rVV10's own lattice constants. Binding on this face changes with the number of layers. On the bare slab, split water is bound about 0.1 eV (6%) more weakly than with five or six. For this record DFT relaxed all but the 90 held atoms of the slab's 180 (Sn₄₈H₂₄O₁₀₈), in a periodic cell of 11.71 by 11.71 Å at 70° (1.29 nm²) that is 32.5 Å high.", "dft": "Plane-wave PAW DFT in our DFT code, with a cutoff of 540 eV (around which the plane waves fade out), the Γ point alone, Gaussian smearing of 0.01 eV and a dipole correction. Each gas is one molecule in a box, at the same cutoff. Structures were converged on r²SCAN+rVV10's own forces, to 0.03 eV/Å unless a doubt says otherwise, by our optimiser, in which a learned potential only chooses the next point. Each energy is then a single point with a search for lower electronic states, magnetic ones included. The values in HSE06-D3(BJ), rev-vdW-DF2 and RPBE are such single points on r²SCAN+rVV10's structures, and not those methods' own minima or saddles. RPBE has no dispersion term, so can put a state that dispersion binds, as it does a large adsorbed molecule, far too high.", "search": "Paths were searched with the potential PET-MAD (PET-MAD-S 1.6, learned from r²SCAN without spin), with D3(BJ) added. From 9 choices of reacting atoms it relaxed 224 poses with the bonds half made, tried to climb from 32 of them to saddles, and drove the bonds from 20 other starts, and found 30 paths, repeats included. The choices were of these sorts: at an OH bonded to one Sn, with that group's own hydrogen; at an OH bonded to two Sn, with that group's own hydrogen; at an OH bonded to two Sn, with the proton of a neighbour, an OH bonded to one Sn; at an OH bonded to one Sn, with the proton of a neighbour, an OH bonded to one Sn; at an OH bonded to one Sn, with the proton of a neighbour, an OH bonded to two Sn; at an OH bonded to two Sn, with the proton of a neighbour, an OH bonded to two Sn. A second learned potential made 185 further searches for saddles and relaxed 200 poses of the adsorbed gas. The path that is given began as the second potential's proposal. 7 of the lowest paths were then tried in DFT. The record gives one that runs downhill from the gas if there is one, and otherwise the lowest, preferring those without side reactions. Each saddle has a negative curvature in DFT, and was followed down on both sides. A lower path, or another reaction altogether, may exist. Any barrier between the gas and the path's start wasn't searched for in DFT.", "zero_point_terms": "They are harmonic, from the vibrations of 14 atoms at and around the reacting bonds, with all the others held. Each is for r²SCAN+rVV10's own states, and needn't suit a method whose value is between others. None is given for a value whose free molecule isn't wholly among those atoms.", "warnings": "The optimiser's points go through the program's interface for dynamics, which can warn of a trajectory's energy whenever the search jumps to an unrelated structure. A real change of electronic state at a given structure shows against its single point, and is then listed as a doubt."}, "known_errors": ["This sort of step missed our check against measurements. Against 4 measured apparent activation energies, of silanes with silica's OH and of water with Al–CH₃, with zero-point terms added, r²SCAN+rVV10 was off by 0.27 eV on average (31% of their mean size), and too low in 2. On the same structures the error was 0.26 eV (30%) in HSE06-D3(BJ), 0.28 eV (33%) in rev-vdW-DF2, 0.48 eV (56%) in RPBE. Of 5 differences over 0.3 eV between those cases, r²SCAN+rVV10 had the right sign in 3, and was off by 0.45 eV (55%) on average. One reference was measured in supercritical CO₂, and one is our slope through two measured rates. No barrier of a metal precursor, or on a nitride, was checked. As a rough test of energies, one molecule's ligand exchanges in r²SCAN+rVV10 released this share of a whole cycle's measured heat, which includes the film's condensation: 72% for Al₂O₃.", "In 97 random steps of this kind, searched with one potential, a second search with twice the tries found a path more than 0.1 eV lower, or one with no barrier, in 16, where barriers averaged 0.9 eV. Three slower ones hadn't ended, and neither search can find a mechanism that wasn't among its routes.", "On our structures, mostly of non-metals, VASP's single points repeated 133 of r²SCAN+rVV10's barriers to 0.008 eV on average (1% of their mean size), and 159 reaction energies to 0.012 eV (1%). A finer k-mesh moved such values by under 0.01 eV on average (under 1%), and by 0.17 eV at most.", "Energies are electronic ones, extrapolated to no smearing, with no zero-point, thermal or entropy terms and no spin–orbit coupling. They hold for this slab and coverage, and the slab's size wasn't varied for this case."], "doubts": ["Some of these results are doubtful; see the notes after them."], "reacting_bonds": {"site_and_mechanism": "at an OH bonded to one Sn, with that group's own hydrogen", "bonds_to_form": ["H175–N188", "Si181–O174"], "bonds_to_break": ["O174–H175"], "bonds_free_to_break_or_stay": ["Si181–N188"]}, "outcome": "Two saddles were found on the path.", "values": [{"quantity": "barrier", "definition": "The energy of saddle 1 less that of the adsorbed complex. It's the path's largest rise from a minimum to a later saddle. The path itself starts 0.12 eV above the latter, and no barrier between those two was calculated. In RPBE, another of the path's saddles or minima gives a larger value, which is the one given.", "eV": {"r²SCAN+rVV10": 0.17, "HSE06-D3(BJ)": 0.22, "rev-vdW-DF2": 0.14, "RPBE": 0.31}, "agreement": "The slab's 3 methods with dispersion span 0.08 eV, or 47% of r²SCAN+rVV10's value.", "zero_point_term_to_add_eV": {"r²SCAN+rVV10": -0.09}}, {"quantity": "saddle's energy from the gas", "definition": "The energy of saddle 1 less that of the reactants apart. It's negative where the saddle lies below the gas's level. In RPBE, another of the path's saddles or minima gives a larger value, which is the one given.", "eV": {"r²SCAN+rVV10": -0.46, "HSE06-D3(BJ)": -0.45, "rev-vdW-DF2": -0.4, "RPBE": 0.75}, "agreement": "The slab's 3 methods with dispersion agree on the sign, and span 0.06 eV, or 13% of r²SCAN+rVV10's value. RPBE, without dispersion, has the opposite sign to r²SCAN+rVV10."}, {"quantity": "reverse barrier", "definition": "The energy of saddle 1 less that of the path's end. It's the largest such rise on the way back from the path's end. In RPBE, another of the path's saddles or minima gives a larger value, which is the one given.", "eV": {"r²SCAN+rVV10": 0.18, "HSE06-D3(BJ)": 0.22, "rev-vdW-DF2": 0.11, "RPBE": -0.02}, "agreement": "The slab's 3 methods with dispersion span 0.11 eV, or 61% of r²SCAN+rVV10's value.", "zero_point_term_to_add_eV": {"r²SCAN+rVV10": -0.17}}, {"quantity": "largest rise", "definition": "Each method's own largest rise from one state to a later one, between the reactants and the products, among the states that it calculated. In r²SCAN+rVV10 it's from the adsorbed complex to saddle 1.", "eV": {"r²SCAN+rVV10": 0.17, "HSE06-D3(BJ)": 0.22, "rev-vdW-DF2": 0.14, "RPBE": 0.77}, "agreement": "The slab's 3 methods with dispersion span 0.08 eV, or 47% of r²SCAN+rVV10's value.", "zero_point_term_to_add_eV": {"r²SCAN+rVV10": -0.09}}, {"quantity": "adsorption energy", "definition": "The energy of the adsorbed complex less that of the reactants apart. It's negative where the gas binds, before it reacts. Only places near the reacting sites were searched.", "eV": {"r²SCAN+rVV10": -0.63, "HSE06-D3(BJ)": -0.66, "rev-vdW-DF2": -0.54, "RPBE": 0.43}, "agreement": "The slab's 3 methods with dispersion agree on the sign, and span 0.12 eV, or 19% of r²SCAN+rVV10's value. RPBE, without dispersion, has the opposite sign to r²SCAN+rVV10."}, {"quantity": "reaction energy", "definition": "The energy of the products apart less that of the reactants apart. It's negative where the step releases energy. The surface after was relaxed from this path's end, and may not be in its lowest form.", "eV": {"r²SCAN+rVV10": -0.69, "HSE06-D3(BJ)": -0.73, "rev-vdW-DF2": -0.61, "RPBE": -0.5}, "agreement": "The slab's 3 methods with dispersion agree on the sign, and span 0.12 eV, or 17% of r²SCAN+rVV10's value. RPBE, without dispersion, has the same sign as r²SCAN+rVV10."}, {"quantity": "reaction energy before anything leaves", "definition": "The energy of the path's end less that of the reactants apart.", "eV": {"r²SCAN+rVV10": -0.65, "HSE06-D3(BJ)": -0.66, "rev-vdW-DF2": -0.51, "RPBE": 0.77}, "agreement": "The slab's 3 methods with dispersion agree on the sign, and span 0.15 eV, or 23% of r²SCAN+rVV10's value. RPBE, without dispersion, has the opposite sign to r²SCAN+rVV10."}, {"quantity": "desorption energy of what leaves", "definition": "The energy of the products apart less that of the path's end. It includes the surface's relaxation afterwards, and no barrier to it was searched for.", "eV": {"r²SCAN+rVV10": -0.04, "HSE06-D3(BJ)": -0.07, "rev-vdW-DF2": -0.1, "RPBE": -1.27}, "agreement": "The slab's 3 methods with dispersion agree on the sign, and span 0.06 eV. RPBE, without dispersion, has the same sign as r²SCAN+rVV10."}], "rate_constants": {"about": "log₁₀ of rates in s⁻¹ over one saddle at one site, by harmonic transition-state theory. Each takes its method's energies, and r²SCAN+rVV10's quantum vibrations of the atoms that the zero-point terms cover, with those under 50 cm⁻¹ raised to that. The spread is that of the methods with dispersion. It isn't the whole error, since tunnelling, other paths, anharmonic motion and the other atoms' entropy are left out. None is given where a barrier is too low for the theory, or from a molecule that the method binds by under 3kT. They haven't been checked against measurements, and aren't rates of growth or etching.", "tables": [{"of": "From the adsorbed complex over saddle 1. The molecule can desorb instead, so this doesn't rank gases by how readily they react. In RPBE another saddle or minimum gives a larger rise, so there the step is probably slower.", "rates": [{"celsius": 100, "log10_per_second": {"r²SCAN+rVV10": 11.5, "HSE06-D3(BJ)": 10.8, "rev-vdW-DF2": 11.9, "RPBE": null}, "spread_in_decades": 1.1}, {"celsius": 200, "log10_per_second": {"r²SCAN+rVV10": 11.8, "HSE06-D3(BJ)": 11.2, "rev-vdW-DF2": 12.1, "RPBE": null}, "spread_in_decades": 0.9}, {"celsius": 300, "log10_per_second": {"r²SCAN+rVV10": 11.9, "HSE06-D3(BJ)": 11.5, "rev-vdW-DF2": 12.2, "RPBE": null}, "spread_in_decades": 0.7}, {"celsius": 400, "log10_per_second": {"r²SCAN+rVV10": 12.0, "HSE06-D3(BJ)": 11.7, "rev-vdW-DF2": 12.2, "RPBE": null}, "spread_in_decades": 0.5}]}]}, "notes": ["A separate search over sites and conformers found no product of this equation alone that lies more than 0.05 eV below this path's."], "states": {"about": "All of these are r²SCAN+rVV10's, unless a key names another method. An atom's number is its place in the cell, and a bonded neighbour is any atom within about 1.3 times the sum of the covalent radii, which at a saddle can be a mere contact. Energies count from the surface before the step, with any arriving gas far away. An imaginary wavenumber is from DFT's curvature along a direction that the optimiser's model gave, so its size is a lower limit. Stiff vibrations are the harmonic ones above 1300 cm⁻¹, of the atoms around the reacting bonds alone. A slab's gap and edges are those of the whole thin slab at its k-points, surface states and underside included, so they aren't the material's own. Where a molecule has no bound empty level, its LUMO is a state of its box. The dipole is the whole cell's, and is positive where its positive end is on top.", "in_order": [{"state": "the surface before the step", "is": "a minimum", "lengths_Å": {"O174–H175": 0.97}, "stiff_vibrations_per_cm": [3004, 3734], "bonded_neighbours_Å": {"O174": "H175 0.97, Sn144 2.02", "H175": "O174 0.97"}, "bader_charges_e": {"O174": -1.24, "H175": 0.59}, "gap_eV": {"r²SCAN+rVV10": 2.29, "HSE06-D3(BJ)": 3.39}, "band_edges_from_the_vacuum_eV": {"r²SCAN+rVV10": {"highest_filled": -7.49, "lowest_empty": -5.2}, "HSE06-D3(BJ)": {"highest_filled": -8.39, "lowest_empty": -5.0}}, "dipole_e_Å": -0.01}, {"state": "the arriving gas", "is": "a molecule of SiC₆H₁₇N", "lengths_Å": {"Si181–N188": 1.72}, "stiff_vibrations_per_cm": [1375, 1408, 2146, 2210, 2216, 3000, 3030], "bonded_neighbours_Å": {"Si181": "H183 1.48, H184 1.48, H182 1.49, N188 1.72", "N188": "C186 1.47, C189 1.47, Si181 1.72"}, "bader_charges_e": {"Si181": 2.9, "N188": -1.54}, "homo_lumo_gap_eV": {"r²SCAN+rVV10": 4.97, "HSE06-D3(BJ)": 5.33}}, {"state": "the adsorbed complex", "is": "a minimum off the path, the lowest that was found with the gas whole, which may lie at another site", "energy_eV": -0.63, "lengths_Å": {"Si181–N188": 1.74, "N188–H175": 2.08, "Si181–H175": 2.66}, "bonded_neighbours_Å": {"H175": "O174 0.98", "Si181": "H183 1.48, H184 1.48, H182 1.49, N188 1.74", "N188": "C189 1.48, C186 1.49, Si181 1.74"}, "bader_charges_e": {"H175": 0.6, "Si181": 2.89, "N188": -1.51, "sum over the atoms from the gas": 0.05}, "gap_eV": {"r²SCAN+rVV10": 0.64, "HSE06-D3(BJ)": 1.45}, "dipole_e_Å": 0.22}, {"state": "the path's start", "is": "a minimum", "energy_eV": -0.51, "lengths_Å": {"H175–N188": 1.76, "Si181–O174": 3.21, "O174–H175": 1.02, "Si181–N188": 1.75}, "other_bonds_since_the_reactants": "H167–O174 formed, and O161–H167 parted"}, {"state": "saddle 1", "is": "a saddle", "energy_eV": -0.46, "lengths_Å": {"H175–N188": 1.36, "Si181–O174": 3.28, "O174–H175": 1.17, "Si181–N188": 1.78}, "angles_deg": {"O174–H175–N188": 169, "Si181–N188–H175": 101, "H175–O174–Si181": 37, "N188–Si181–O174": 50}, "imaginary_wavenumber_per_cm": 541, "bonded_neighbours_Å": {"O174": "H167 1.01, H175 1.17, Sn144 2.12", "H175": "O174 1.17", "Si181": "H183 1.48, H184 1.48, H182 1.48, N188 1.78", "N188": "C186 1.51, C189 1.51, Si181 1.78"}, "bader_charges_e": {"O174": -1.27, "H175": 0.58, "Si181": 2.88, "N188": -1.45}, "gap_eV": {"r²SCAN+rVV10": 2.27, "HSE06-D3(BJ)": 3.2}, "dipole_e_Å": 0.78, "other_bonds_since_the_reactants": "H167–O174 formed, and O161–H167 parted"}, {"state": "intermediate 1", "is": "a minimum", "energy_eV": -0.59, "lengths_Å": {"H175–N188": 1.05, "Si181–O174": 2.86, "O174–H175": 1.76, "Si181–N188": 1.84}, "other_bonds_since_the_reactants": "H167–O174 formed, and O161–H167 parted"}, {"state": "saddle 2", "is": "a saddle", "energy_eV": -0.57, "lengths_Å": {"H175–N188": 1.04, "Si181–O174": 2.4, "O174–H175": 2.09, "Si181–N188": 1.86}, "angles_deg": {"O174–H175–N188": 116, "Si181–N188–H175": 104, "H175–O174–Si181": 62, "N188–Si181–O174": 78}, "imaginary_wavenumber_per_cm": 39, "bonded_neighbours_Å": {"O174": "H167 0.99, Sn144 2.05", "H175": "N188 1.04", "Si181": "H183 1.47, H184 1.47, H182 1.49, N188 1.86", "N188": "H175 1.04, C189 1.53, C186 1.53, Si181 1.86"}, "bader_charges_e": {"O174": -1.29, "H175": 0.49, "Si181": 2.88, "N188": -1.33}, "gap_eV": {"r²SCAN+rVV10": 2.24, "HSE06-D3(BJ)": 3.32}, "dipole_e_Å": 1.02, "other_bonds_since_the_reactants": "H167–O174 formed, and O161–H167 parted"}, {"state": "the path's end", "is": "a minimum", "energy_eV": -0.65, "lengths_Å": {"H175–N188": 1.03, "Si181–O174": 1.91, "O174–H175": 2.23, "Si181–N188": 1.92}, "bonded_neighbours_Å": {"O174": "H167 1.01, Si181 1.91, Sn144 2.10", "H175": "N188 1.03", "Si181": "H183 1.49, H184 1.49, H182 1.51, O174 1.91, N188 1.92", "N188": "H175 1.03, C189 1.52, C186 1.52, Si181 1.92"}, "bader_charges_e": {"O174": -1.4, "H175": 0.47, "Si181": 2.95, "N188": -1.27}, "gap_eV": {"r²SCAN+rVV10": 1.72, "HSE06-D3(BJ)": 2.51}, "dipole_e_Å": 0.67, "other_bonds_since_the_reactants": "H167–O174 formed, and O161–H167 parted"}, {"state": "the surface after the step", "is": "a minimum", "lengths_Å": {"Si181–O174": 1.64}, "stiff_vibrations_per_cm": [2151, 2225, 2238, 3237], "bonded_neighbours_Å": {"O174": "Si181 1.64, Sn144 2.01", "Si181": "H182 1.48, H183 1.48, H184 1.50, O174 1.64"}, "bader_charges_e": {"O174": -1.52, "Si181": 2.95}, "gap_eV": {"r²SCAN+rVV10": 2.18, "HSE06-D3(BJ)": 3.11}, "band_edges_from_the_vacuum_eV": {"r²SCAN+rVV10": {"highest_filled": -7.48, "lowest_empty": -5.3}, "HSE06-D3(BJ)": {"highest_filled": -8.19, "lowest_empty": -5.09}}, "dipole_e_Å": -0.08}, {"state": "the leaving gas", "is": "a molecule of C₆H₁₅N", "lengths_Å": {"H175–N188": 1.02}, "stiff_vibrations_per_cm": [1308, 1337, 1347, 1493, 2902, 3013, 3470], "bonded_neighbours_Å": {"H175": "N188 1.02", "N188": "H175 1.02, C186 1.46, C189 1.46"}, "bader_charges_e": {"H175": 0.33, "N188": -1.04}, "homo_lumo_gap_eV": {"r²SCAN+rVV10": 5.03, "HSE06-D3(BJ)": 5.45}}]}, "structures": {"about": "Positions in Å of the reacting groups and the atoms that hold them, with the vacuum along +z. The slab is periodic in its plane, so two bonded atoms may be printed a cell apart. The minima and saddles are r²SCAN+rVV10's.", "the path's start": "Sn144 5.90 8.30 18.47; H167 4.99 9.74 20.34; O174 5.60 8.93 20.51; H175 5.25 8.46 21.34; Si181 6.13 9.26 23.65; H182 6.05 9.55 25.11; H183 6.09 10.55 22.92; H184 7.44 8.61 23.38; C185 5.62 6.35 24.63; C186 5.09 6.72 23.24; C187 6.00 6.15 22.16; N188 4.88 8.19 23.04; C189 3.46 8.60 23.23; C190 2.90 8.26 24.61; C191 3.25 10.08 22.94; H192 6.66 6.67 24.75; H193 5.03 6.80 25.43; H194 5.60 5.27 24.76; H195 4.10 6.27 23.11; H196 6.98 6.63 22.16; H197 5.54 6.26 21.18; H198 6.16 5.08 22.33; H199 2.90 8.03 22.48; H200 2.92 7.19 24.81; H201 1.86 8.59 24.66; H202 3.45 8.77 25.40; H203 3.65 10.39 21.98; H204 2.18 10.29 22.93; H205 3.69 10.71 23.72", "saddle 1": "Sn144 5.90 8.31 18.50; H167 5.06 9.66 20.38; O174 5.64 8.86 20.53; H175 5.36 8.46 21.59; Si181 6.39 9.11 23.71; H182 6.11 9.34 25.15; H183 6.59 10.39 23.02; H184 7.61 8.28 23.57; C185 5.40 6.29 24.51; C186 5.07 6.73 23.08; C187 6.02 6.09 22.09; N188 5.06 8.23 22.90; C189 3.68 8.84 23.04; C190 2.96 8.43 24.32; C191 3.72 10.35 22.94; H192 6.45 6.46 24.73; H193 4.79 6.79 25.26; H194 5.22 5.22 24.59; H195 4.05 6.42 22.82; H196 7.04 6.45 22.21; H197 5.70 6.27 21.07; H198 6.03 5.01 22.24; H199 3.13 8.43 22.19; H200 2.81 7.35 24.40; H201 1.97 8.89 24.32; H202 3.49 8.78 25.21; H203 4.23 10.71 22.05; H204 2.70 10.72 22.89; H205 4.18 10.80 23.83", "saddle 2": "Sn144 5.90 8.31 18.52; H167 5.10 9.55 20.39; O174 5.66 8.75 20.51; H175 4.35 7.70 21.76; Si181 5.93 9.01 22.89; H182 5.96 9.21 24.37; H183 5.67 10.36 22.35; H184 7.20 8.35 22.55; C185 5.65 6.36 24.55; C186 4.85 6.40 23.25; C187 5.59 5.68 22.15; N188 4.51 7.82 22.78; C189 3.17 8.32 23.29; C190 3.01 8.25 24.80; C191 2.89 9.72 22.77; H192 6.67 6.70 24.39; H193 5.22 6.95 25.35; H194 5.70 5.32 24.88; H195 3.88 5.93 23.40; H196 6.55 6.15 21.92; H197 5.00 5.65 21.23; H198 5.79 4.65 22.45; H199 2.46 7.62 22.82; H200 3.06 7.23 25.18; H201 2.03 8.65 25.05; H202 3.76 8.86 25.30; H203 3.16 9.84 21.71; H204 1.83 9.93 22.86; H205 3.44 10.47 23.34", "the path's end": "Sn144 5.90 8.31 18.51; H167 4.94 9.60 20.36; O174 5.50 8.78 20.52; H175 4.25 7.45 21.79; Si181 6.12 8.89 22.32; H182 6.44 8.98 23.80; H183 5.92 10.36 22.15; H184 7.37 8.21 21.89; C185 6.16 6.39 24.35; C186 5.06 6.34 23.30; C187 5.46 5.43 22.16; N188 4.66 7.69 22.71; C189 3.48 8.30 23.45; C190 3.70 8.46 24.94; C191 3.08 9.62 22.81; H192 7.12 6.63 23.89; H193 5.98 7.09 25.15; H194 6.24 5.39 24.77; H195 4.14 5.96 23.75; H196 6.34 5.81 21.63; H197 4.65 5.31 21.44; H198 5.71 4.44 22.55; H199 2.67 7.58 23.28; H200 3.84 7.51 25.45; H201 2.80 8.93 25.36; H202 4.55 9.11 25.15; H203 3.03 9.56 21.72; H204 2.10 9.91 23.17; H205 3.79 10.42 23.06"}, "notes_on_the_results": {"doubts": ["By the path's start, O161–H167 parted too. The equation doesn't show that, and the energies include it.", "Another proposed path, which might be lower, came to nothing in DFT. The path has a hump, at which no saddle was found.", "At the path's end what is to leave is still bonded to an overfull atom (Si181–N188). No sound way on from there was found, so a higher saddle may follow."]}, "run_times": ["search for the step's paths with the learned potential PET-MAD and D3(BJ) (205 atoms): 8,189 s on 16 vCPUs (Intel Xeon).", "first guesses at the step's saddles with the learned potential PET-MAD and D3(BJ) (205 atoms): 1,032 s on 16 vCPUs (AMD EPYC).", "searches for saddles and their ends with a learned potential, and not DFT, 3 runs (205 atoms): 35 to 364 s each on one shared H100.", "turning groups about their bonds, with no energies: 6 s on 4 vCPUs (Intel Xeon).", "relaxations with a learned potential, and not DFT, 2 runs (183 to 205 atoms): 37 to 53 s each on one shared H100.", "checks of the proposed structures with the learned potential PET-MAD and D3(BJ), 2 runs (205 atoms): 150 to 527 s each on 8 vCPUs (AMD EPYC, Intel Xeon).", "r²SCAN+rVV10 relaxation in our DFT code, with the learned potential PET-MAD choosing the steps, 11 runs (180 to 205 atoms): 48 to 440 s each on 16 vCPUs (AMD EPYC, Intel Xeon).", "r²SCAN+rVV10 single point in our DFT code, with a search for lower electronic states, 16 runs (180 to 205 atoms): 71 to 255 s each on 16 vCPUs (AMD EPYC, AMD EPYC 9755, Intel Xeon, Intel Xeon 6975P-C).", "r²SCAN+rVV10 relaxation of a molecule in our DFT code, with the learned potential PET-MAD choosing the steps, 3 runs (22 to 25 atoms): 28 to 45 s each on 8 vCPUs (AMD EPYC).", "r²SCAN+rVV10 single point of a molecule in our DFT code, with a search for lower electronic states, 3 runs (22 to 25 atoms): 30 to 52 s each on 8 vCPUs (AMD EPYC, AMD EPYC 9755).", "r²SCAN+rVV10 search for saddles and their ends in our DFT code, with the learned potential PET-MAD choosing the steps, 2 runs (205 atoms): 1,980 to 9,760 s each on 16 vCPUs (AMD EPYC).", "search for the lowest product with the learned potential PET-MAD and D3(BJ) (205 atoms): 549 s on 16 vCPUs (Intel Xeon).", "relaxations with the learned potential PET-MAD and D3(BJ) (183 atoms): 160 s on 16 vCPUs (Intel Xeon).", "rev-vdW-DF2 single point of a molecule in our DFT code, with a search for lower electronic states, 2 runs (22 to 25 atoms): 28 to 30 s each on 8 vCPUs (AMD EPYC).", "RPBE single point of a molecule in our DFT code, with a search for lower electronic states, 2 runs (22 to 25 atoms): 16 to 18 s each on 8 vCPUs (AMD EPYC).", "HSE06-D3(BJ) single point of a molecule in our DFT code, with a search for lower electronic states (25 atoms): 13 s on one H200.", "HSE06-D3(BJ) single point of a molecule in our DFT code, with a search for lower electronic states (22 atoms): 14 s on one H100.", "rev-vdW-DF2 single point in our DFT code, with a search for lower electronic states (180 atoms): 87 s on 16 vCPUs (AMD EPYC).", "RPBE single point in our DFT code, with a search for lower electronic states (180 atoms): 76 s on 16 vCPUs (AMD EPYC).", "HSE06-D3(BJ) single point in our DFT code, with a search for lower electronic states (180 atoms): 20 s on one H200.", "rev-vdW-DF2 single points on 5 structures in our DFT code, with a search for lower electronic states (205 atoms): 378 s on 16 vCPUs (AMD EPYC).", "RPBE single points on 5 structures in our DFT code, with a search for lower electronic states (205 atoms): 804 s on 16 vCPUs (Intel Xeon).", "HSE06-D3(BJ) single points on 5 structures in our DFT code, with a search for lower electronic states (205 atoms): 100 s on one H100.", "r²SCAN+rVV10 force constants by finite differences in our DFT code, 6 runs (180 to 205 atoms): 634 to 1,398 s each on 16 vCPUs (AMD EPYC, AMD EPYC 9755, Intel Xeon).", "r²SCAN+rVV10 force constants by finite differences in our DFT code, 2 runs (22 to 25 atoms): 243 to 403 s each on 8 vCPUs (AMD EPYC, AMD EPYC 9755)."]}